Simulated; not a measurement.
{"formula": "AsSe2", "space_group": "C2/m", "property": "band gap", "method": {"name": "HSE06, without phonons or spin–orbit coupling, but for the values that name the coupling", "program": "dft", "known_error": "In our tests on 150 semiconductors to which it gave 1 to 4 eV, HSE06 missed the measured gap by 0.3 eV on average, and was up to about 1 eV too narrow in ionic ones."}, "notes": ["HSE06's band edges were sought on its k-mesh, at points where the ground state's bands lie at or near their edges, and where its own levels pointed to a narrower gap. So a place that symmetry doesn't fix is usually taken from those bands, and is only rough.", "Coordinates of k are in the reciprocal axes of the conventional cell."], "caution": "The crystal's structure or ground state is in some doubt; see the notes after the results.", "values": {"band_gap_eV": 1.1, "gap_type": "indirect", "valence_top_at": "near k = (1.1, 0.18, −0.35)", "conduction_bottom_at": "near k = (0.67, 0, 0.33)", "least_direct_gap_eV": 1.58, "least_direct_gap_at": "near k = (0.71, 0.18, −0.45)", "band_gap_with_spin_orbit_eV": 1.09}, "structure": {"cell": {"a": 14.973, "b": 3.851, "c": 5.711, "beta": 111.29}, "sites": [["As", "4i", 0.1567, 0, 0.0564], ["Se", "4i", 0.2096, 0, 0.7109], ["Se", "4i", 0.4726, 0, 0.1706]], "relaxed_in": "r²SCAN+rVV10", "starting_structure": "a calculated one from the Alexandria database"}, "ground_state": {"method": "r²SCAN+rVV10", "program": "dft", "energy_above_hull_meV_per_atom": 41, "band_gap_eV": 0.73, "magnetic_order": "none"}, "notes_on_the_results": {"notes": ["The gap with spin–orbit coupling is HSE06's, less the 0.01 eV that the coupling takes from the gap in r²SCAN on this structure.", "The remaining notes are on the crystal's structure and ground state.", "Another structure of this formula, one from Alexandria in space group C2, lies 26 meV per atom below the crystal."]}, "run_times": {"this_property": ["HSE06 single point with band energies (6 atoms, 135 k-points, bands at 9 k-points): 22 s on 16 vCPUs (AMD EPYC).", "r²SCAN single point, 2 runs (6 atoms): 6 s (64 k-points) and 12 s (240 k-points) on 4 vCPUs (AMD EPYC).", "r²SCAN single point with band energies (6 atoms, 196 k-points, bands at 216 k-points): 9 s on 16 vCPUs (AMD EPYC).", "r²SCAN single point with band energies, 2 runs (6 atoms, 196 k-points): 9 s (bands at 17 k-points) and 11 s (bands at 65 k-points) on 4 vCPUs (AMD EPYC).", "r²SCAN+SOC single point with band energies (6 atoms, 96 k-points, with a search for the band edges over many further k-points): 12 s on 16 vCPUs (AMD EPYC).", "Together these used 14 vCPU-minutes.", "Of these, the runs added for a study of the band edges with spin–orbit coupling (methods run: r²SCAN, r²SCAN+SOC) used 8.1 vCPU-minutes.", "A calculation may also rest on runs that weren't added for it."]}}